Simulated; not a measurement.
{"formula": "La3Pt8Al", "space_group": "R3m", "property": "plasma frequency and Fermi velocity", "method": {"name": "r²SCAN", "program": "The DFT code and BoltzTraP2 26.3.1", "known_error": "In our tests on 28 metals, its plasma frequencies missed the measured ones by 13% in the median and were mostly too high, most of all in the magnets Fe and FeSn, at 1.7 and 2.6 times the measured."}, "notes": ["BoltzTraP2 interpolated the bands from 663 irreducible k-points. The sums over the Fermi surface are at 300 K, without spin–orbit coupling. The plasma frequency is Drude's, unscreened. All electrons are taken to have one mean free path λ, which isn't calculated. Correlations that make electrons heavier are left out."], "structure": {"cell": {"a": 5.517, "c": 26.848}, "sites": [["La", "3a", 0, 0, 0], ["La", "3a", 0, 0, 0.1314], ["La", "3a", 0, 0, 0.5239], ["Pt", "3a", 0, 0, 0.3189], ["Pt", "3a", 0, 0, 0.8205], ["Pt", "9b", 0.1643, 0.8357, 0.4043], ["Pt", "9b", 0.1682, 0.8318, 0.9033], ["Al", "3a", 0, 0, 0.6644]], "relaxed_in": "r²SCAN", "starting_structure": "a calculated one from the Alexandria database"}, "values": {"plasma_frequency_eV": 2.95, "rms_fermi_velocity_1e5_m_per_s": 3.2, "resistivity_times_mean_free_path_1e-16_ohm_m2": 19.8, "lowest_plasma_frequency_eV": 2.8, "highest_plasma_frequency_eV": 3.03, "resistivity_times_mean_free_path_along_best_axis_1e-16_ohm_m2": 18.5, "resistivity_times_mean_free_path_along_worst_axis_1e-16_ohm_m2": 23.3}, "ground_state": {"method": "r²SCAN", "program": "dft", "energy_above_hull_meV_per_atom": 111, "magnetic_order": "none"}, "notes_on_the_results": {"notes": ["The plasma frequency is 3.03 eV in the ab plane and 2.80 along c, with a root mean square of 2.95. On their own k-mesh, these sums have 0.64 states per eV and atom at the Fermi level.", "The resistivity times λ is 18.5 × 10⁻¹⁶ Ω m² in the ab plane and 23.3 along c, with a harmonic mean of 19.8."]}, "run_times": {"this_property": ["r²SCAN single point with band energies (12 atoms, 196 k-points, bands at 42 k-points): 46 s on 4 vCPUs (Intel Xeon).", "r²SCAN single point with band energies, 6 runs (12 atoms, 196 k-points): from 26 s (bands at 98 k-points) to 85 s (bands at 663 k-points) on 16 vCPUs (Intel Xeon), summing to 6.3 min.", "BoltzTraP2, band interpolation and Boltzmann transport, 4 runs (12 atoms, 8 bands): from 3 s (42 irreducible k-points) to 8 s (663 irreducible k-points) on 4 vCPUs (AMD EPYC), summing to 20 s.", "Together these used 1.7 vCPU-hours."]}}